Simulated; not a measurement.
{"material": "amorphous Ti₀.₈Y₀.₂O₁.₉ on InGaP₂", "family": "amorphous insulators on silicon, germanium and other cubic channels", "design": {"channel": "InGaP2", "host": "Ti", "guest": "Y", "share": 0.2, "nitrogen": 0}, "what": "one periodic stack of amorphous Ti₀.₈Y₀.₂O₁.₉ and InGaP₂(001), with two interfaces", "formula": "Ga24In24Ti40Y10O107P40", "method": "A stack is periodic, with two abrupt interfaces on InGaP₂(001), and has no native oxide, interlayer, hydrogen or fixed charge. Both of the channel's faces end in Ga and In. The insulator has just enough extra anions to take the electrons of the faces' cut bonds. The channel is an unstrained, ordered cell of eight atoms, and not a random alloy. The insulator was melted and quenched between the faces by the learned potential PET-MAD, with every mass set to 25 u, under restraints that keep the channel whole, its back bonds free of anions, the anions apart and the film unpolarised. Then r²SCAN relaxed it for up to about eight steps at one k-point, with the channel's inner planes held, and lined up the two sides by the potentials at their atoms. The insulator's edges are medians over 6 cells of the glass alone, which PET-MAD quenched and r²SCAN relaxed. They are from PBE0 with 1/ε∞ of exact exchange, in one snapshot of PET-MAD's zero-point and 300 K vibrations. The channel's edges are HSE06's at r²SCAN's lattice, with the valence edge raised as spin–orbit coupling raises r²SCAN's. The code is our DFT code, but for the channel's lattice and spin–orbit shift and the glass's ε∞, which are VASP's.", "check_against_measurements": {"summary": "This method failed its check, against internal photoemission from one group on 12 channels and photoemission from seven groups on silicon. Between channels, a change in the insulator's conduction edge over the channel's valence edge was 0.68 eV off (root mean square), where 0.5 was allowed and predicting no change gives 0.70. A change of insulator was 0.69 eV off for electrons, against 0.64, and 0.87 for holes, against 0.92. Without silica, both were about twice as far off as predicting no change. Against internal photoemission, the conduction edges of insulators other than silica lay 0.5 eV too low on silicon, on average, and 0.5 eV too high on germanium. Barriers for holes were 0.7 eV too high on average, and Al₂O₃'s and HfO₂'s on silicon 0.9 to 2.3 eV too high. Nine of the alloy channels weren't compared, SiGe among them. The channel's gap, which the barrier for electrons subtracts, is unchecked, as are the density, the permittivity and the bonds.", "properties": {}}, "caveats": ["The potential feels no long-range field, and it sets where the ions near the interface end up, and so the interface's dipole. Melting eight pairs again in r²SCAN moved their mean barriers by up to 0.7 eV, and the standard errors leave that out.", "A stack has a gap if r²SCAN gives it over 0.3 eV at its one k-point. The others are averaged in, and the mean is unsound if they are the majority.", "By our own rule, a cell is partly crystallised if its cations' strongest Bragg peak is over half a perfect crystal's. Glassy ones have 0.15 to 0.4 of it, and some lie between.", "The hybrid's gaps of these glasses can miss those of real films by about 2 eV either way. Silica's is 9.9 eV against a measured 8.9 (Afanas'ev and Stesmans, 2000)."], "this_stack": {"electron_barrier_ev": 0.513, "hole_barrier_ev": 2.667, "r2scan_gap_at_one_k_point_ev": 1.41}, "mean_of_all_stacks": {"electron_barrier_ev": 0.818, "hole_barrier_ev": 2.365, "percent_with_a_gap": 100.0}, "partly_crystallised": false, "strongest_bragg_peak_of_the_cations": 0.181, "mean_atom_of_the_channel_faces": {"bonds_to_insulator_anions": 2.062, "bonds_to_insulator_cations": 0.188, "bonds_along_the_face": 0.0, "share_with_under_four_bonds": 0.0}, "largest_force_left_ev_angstrom": 0.064, "quench_ps": 14.4, "structure_from_learned_potential": {"lattice_angstrom": [[11.355, 0.0, 0.0], [0.0, 11.355, 0.0], [0.0, 0.0, 32.499]], "sites_fractional": [["Ga", 0.0155, 0.0106, 0.4386], ["In", 0.2329, 0.2393, 0.4362], ["Ga", 0.9764, 0.51, 0.4436], ["In", 0.3014, 0.7924, 0.4394], ["Ga", 0.4948, 0.0129, 0.4164], ["In", 0.7235, 0.2172, 0.4461], ["Ga", 0.4618, 0.4543, 0.4414], ["In", 0.7903, 0.7943, 0.4384], ["P", 0.0983, 0.3804, 0.3984], ["P", 0.3702, 0.1386, 0.3844], ["P", 0.1212, 0.8714, 0.3965], ["P", 0.3887, 0.6254, 0.3969], ["P", 0.6102, 0.3615, 0.3979], ["P", 0.8865, 0.1315, 0.3977], ["P", 0.6217, 0.8685, 0.3904], ["P", 0.8814, 0.6341, 0.3943], ["Ga", 0.9957, 0.2549, 0.3516], ["In", 0.2423, 0.9937, 0.3477], ["Ga", 0.0043, 0.7502, 0.3505], ["In", 0.2449, 0.5024, 0.3539], ["Ga", 0.503, 0.2547, 0.3477], ["In", 0.7562, 0.0051, 0.35], ["Ga", 0.5001, 0.7428, 0.3496], ["In", 0.7443, 0.4971, 0.3533], ["P", 0.1144, 0.125, 0.3057], ["P", 0.3856, 0.375, 0.3057], ["P", 0.1144, 0.625, 0.3057], ["P", 0.3856, 0.875, 0.3057], ["P", 0.6144, 0.125, 0.3057], ["P", 0.8856, 0.375, 0.3057], ["P", 0.6144, 0.625, 0.3057], ["P", 0.8856, 0.875, 0.3057], ["Ga", 0.0, 0.0, 0.262], ["In", 0.25, 0.25, 0.262], ["Ga", 0.0, 0.5, 0.262], ["In", 0.25, 0.75, 0.262], ["Ga", 0.5, 0.0, 0.262], ["In", 0.75, 0.25, 0.262], ["Ga", 0.5, 0.5, 0.262], ["In", 0.75, 0.75, 0.262], ["P", 0.1144, 0.375, 0.2184], ["P", 0.3856, 0.125, 0.2184], ["P", 0.1144, 0.875, 0.2184], ["P", 0.3856, 0.625, 0.2184], ["P", 0.6144, 0.375, 0.2184], ["P", 0.8856, 0.125, 0.2184], ["P", 0.6144, 0.875, 0.2184], ["P", 0.8856, 0.625, 0.2184], ["Ga", 0.0, 0.25, 0.1747], ["In", 0.25, 0.0, 0.1747], ["Ga", 0.0, 0.75, 0.1747], ["In", 0.25, 0.5, 0.1747], ["Ga", 0.5, 0.25, 0.1747], ["In", 0.75, 0.0, 0.1747], ["Ga", 0.5, 0.75, 0.1747], ["In", 0.75, 0.5, 0.1747], ["P", 0.1144, 0.125, 0.131], ["P", 0.3856, 0.375, 0.131], ["P", 0.1144, 0.625, 0.131], ["P", 0.3856, 0.875, 0.131], ["P", 0.6144, 0.125, 0.131], ["P", 0.8856, 0.375, 0.131], ["P", 0.6144, 0.625, 0.131], ["P", 0.8856, 0.875, 0.131], ["Ga", 0.0065, 0.9964, 0.0865], ["In", 0.2508, 0.2517, 0.0845], ["Ga", 0.996, 0.5011, 0.0866], ["In", 0.254, 0.747, 0.0851], ["Ga", 0.4994, 0.9997, 0.0878], ["In", 0.7526, 0.2524, 0.0854], ["Ga", 0.5005, 0.4985, 0.0875], ["In", 0.7478, 0.7535, 0.0864], ["P", 0.1067, 0.3754, 0.0411], ["P", 0.398, 0.1273, 0.0412], ["P", 0.1273, 0.8809, 0.0404], ["P", 0.3737, 0.6009, 0.0424], ["P", 0.6257, 0.3929, 0.0422], ["P", 0.8856, 0.1142, 0.0426], ["P", 0.5968, 0.8675, 0.0429], ["P", 0.8889, 0.6324, 0.0431], ["Ga", 0.0119, 0.2282, 0.0006], ["In", 0.262, 0.0096, 0.9944], ["Ga", 0.0241, 0.7367, 0.0003], ["In", 0.2173, 0.5037, 0.99], ["Ga", 0.5302, 0.2499, 0.0023], ["In", 0.733, 0.999, 0.0037], ["Ga", 0.4855, 0.7179, 0.9994], ["In", 0.7319, 0.5477, 0.9953], ["O", 0.1364, 0.0934, 0.4681], ["O", 0.886, 0.6564, 0.5911], ["O", 0.2739, 0.1557, 0.7664], ["O", 0.208, 0.3469, 0.9431], ["O", 0.6824, 0.7705, 0.8597], ["Ti", 0.0099, 0.5386, 0.5948], ["O", 0.7132, 0.153, 0.7372], ["O", 0.0408, 0.1401, 0.7347], ["O", 0.129, 0.6475, 0.5718], ["O", 0.114, 0.0305, 0.8086], ["O", 0.0215, 0.6259, 0.6525], ["O", 0.3512, 0.3539, 0.46], ["O", 0.3795, 0.8182, 0.6975], ["Y", 0.8759, 0.0289, 0.7377], ["O", 0.0958, 0.6959, 0.8935], ["O", 0.0296, 0.8328, 0.5381], ["Ti", 0.7532, 0.1494, 0.5598], ["O", 0.5135, 0.0221, 0.9319], ["O", 0.245, 0.5185, 0.6705], ["O", 0.9043, 0.2475, 0.8587], ["O", 0.732, 0.4946, 0.5507], ["O", 0.5476, 0.8837, 0.5936], ["Y", 0.6718, 0.9393, 0.8216], ["O", 0.9791, 0.2597, 0.9454], ["Ti", 0.4211, 0.077, 0.7745], ["O", 0.3409, 0.0571, 0.8356], ["O", 0.7934, 0.6606, 0.7513], ["O", 0.1456, 0.6608, 0.9765], ["O", 0.6253, 0.4713, 0.6354], ["Y", 0.9838, 0.7287, 0.7486], ["O", 0.4008, 0.7764, 0.9531], ["O", 0.453, 0.3184, 0.9581], ["O", 0.8668, 0.4647, 0.6275], ["O", 0.9766, 0.4528, 0.5498], ["O", 0.3982, 0.947, 0.4576], ["Ti", 0.9045, 0.7403, 0.6441], ["Ti", 0.2736, 0.6667, 0.6887], ["O", 0.6318, 0.6765, 0.5875], ["O", 0.8521, 0.5224, 0.8135], ["O", 0.4721, 0.4214, 0.876], ["O", 0.3693, 0.6319, 0.7364], ["O", 0.2878, 0.062, 0.9317], ["Ti", 0.8886, 0.3114, 0.6412], ["Ti", 0.1103, 0.7089, 0.5165], ["Ti", 0.7318, 0.5585, 0.6071], ["O", 0.9603, 0.9403, 0.8818], ["O", 0.8795, 0.0499, 0.5703], ["Ti", 0.6253, 0.345, 0.8741], ["O", 0.4954, 0.9285, 0.8648], ["O", 0.2538, 0.2435, 0.6567], ["O", 0.3085, 0.2354, 0.887], ["O", 0.669, 0.3225, 0.8224], ["O", 0.0976, 0.1445, 0.8781], ["O", 0.2265, 0.9153, 0.5795], ["O", 0.7582, 0.2398, 0.5102], ["O", 0.8961, 0.9298, 0.4672], ["O", 0.7376, 0.8921, 0.7555], ["O", 0.2857, 0.8238, 0.876], ["O", 0.0918, 0.4769, 0.8218], ["Ti", 0.8273, 0.5, 0.7571], ["Ti", 0.9668, 0.7956, 0.9038], ["O", 0.7223, 0.9595, 0.942], ["O", 0.6663, 0.0186, 0.5339], ["Ti", 0.4144, 0.0856, 0.8921], ["O", 0.0712, 0.6919, 0.8072], ["O", 0.3738, 0.7316, 0.804], ["O", 0.004, 0.1651, 0.6301], ["O", 0.5225, 0.2635, 0.675], ["O", 0.6938, 0.5013, 0.8817], ["Ti", 0.4478, 0.5594, 0.845], ["Ti", 0.7301, 0.6162, 0.8466], ["O", 0.2935, 0.5785, 0.8562], ["Ti", 0.9664, 0.3687, 0.8278], ["O", 0.8853, 0.6869, 0.8691], ["O", 0.4564, 0.0477, 0.7171], ["O", 0.1317, 0.1342, 0.9796], ["O", 0.4806, 0.4601, 0.7084], ["O", 0.9636, 0.5338, 0.7277], ["O", 0.2179, 0.0117, 0.6944], ["O", 0.1708, 0.4016, 0.7338], ["O", 0.5036, 0.9089, 0.7847], ["O", 0.6793, 0.4432, 0.7381], ["Y", 0.8454, 0.8756, 0.5338], ["O", 0.0556, 0.6139, 0.4771], ["Ti", 0.513, 0.0327, 0.5869], ["Ti", 0.3596, 0.3749, 0.92], ["Ti", 0.8785, 0.3584, 0.918], ["O", 0.4326, 0.0453, 0.6348], ["O", 0.8564, 0.0347, 0.8064], ["Ti", 0.3224, 0.6882, 0.9094], ["O", 0.7545, 0.2859, 0.6677], ["O", 0.1949, 0.1817, 0.5701], ["O", 0.9605, 0.4546, 0.8805], ["Ti", 0.715, 0.7803, 0.7184], ["Y", 0.3474, 0.3097, 0.7104], ["O", 0.3296, 0.536, 0.9367], ["O", 0.8377, 0.459, 0.9557], ["O", 0.5999, 0.075, 0.4559], ["O", 0.8764, 0.8095, 0.6955], ["Ti", 0.5189, 0.5472, 0.7548], ["O", 0.555, 0.8239, 0.5016], ["Y", 0.5816, 0.8239, 0.9183], ["O", 0.4721, 0.6755, 0.8863], ["O", 0.0381, 0.9127, 0.7443], ["O", 0.6209, 0.6767, 0.9703], ["O", 0.2988, 0.9255, 0.7698], ["Y", 0.6318, 0.1036, 0.6757], ["O", 0.6353, 0.8789, 0.676], ["O", 0.5706, 0.7087, 0.7387], ["Ti", 0.8381, 0.3912, 0.5293], ["O", 0.1501, 0.6618, 0.7232], ["O", 0.8304, 0.0462, 0.6671], ["Y", 0.619, 0.6459, 0.5191], ["Ti", 0.1871, 0.1491, 0.8291], ["Ti", 0.5354, 0.9733, 0.499], ["O", 0.2376, 0.7848, 0.4983], ["O", 0.7449, 0.6776, 0.6552], ["Ti", 0.1495, 0.2479, 0.6175], ["Ti", 0.3602, 0.9728, 0.6799], ["Ti", 0.6276, 0.2286, 0.7772], ["O", 0.7274, 0.2773, 0.9124], ["O", 0.9358, 0.7976, 0.9574], ["Ti", 0.3662, 0.8796, 0.8335], ["O", 0.9042, 0.3422, 0.7709], ["O", 0.4259, 0.043, 0.5377], ["Ti", 0.1616, 0.0098, 0.7508], ["Ti", 0.0447, 0.2936, 0.7461], ["O", 0.7779, 0.7301, 0.4975], ["O", 0.6392, 0.1302, 0.6028], ["O", 0.0868, 0.4083, 0.6231], ["O", 0.015, 0.8761, 0.6292], ["Ti", 0.6155, 0.3877, 0.6822], ["O", 0.8003, 0.8662, 0.6088], ["O", 0.8334, 0.2788, 0.5824], ["Ti", 0.9252, 0.0181, 0.6253], ["O", 0.5404, 0.1913, 0.8858], ["O", 0.24, 0.7568, 0.6417], ["O", 0.5987, 0.5864, 0.8106], ["Ti", 0.1721, 0.1922, 0.9255], ["O", 0.5705, 0.1035, 0.8046], ["Ti", 0.0852, 0.4859, 0.6865], ["Ti", 0.6595, 0.8076, 0.6249], ["Ti", 0.4287, 0.7949, 0.753], ["O", 0.4794, 0.2451, 0.7585], ["Y", 0.229, 0.036, 0.529], ["Ti", 0.1463, 0.803, 0.6012], ["Y", 0.229, 0.5775, 0.7867], ["Ti", 0.6567, 0.108, 0.923], ["O", 0.4105, 0.4844, 0.7913], ["O", 0.6521, 0.1601, 0.9798], ["O", 0.0916, 0.2681, 0.8038], ["O", 0.9933, 0.3418, 0.6895], ["O", 0.8705, 0.4237, 0.4753], ["O", 0.7475, 0.0613, 0.8744], ["Ti", 0.9016, 0.0771, 0.8567], ["O", 0.5358, 0.5343, 0.4802], ["Ti", 0.0259, 0.6062, 0.8532]]}, "structure_after_r2scan": {"lattice_angstrom": [[11.355, 0.0, 0.0], [0.0, 11.355, 0.0], [0.0, 0.0, 32.499]], "sites_fractional": [["Ga", 0.0152, 0.0098, 0.439], ["In", 0.2323, 0.238, 0.4381], ["Ga", 0.9781, 0.5104, 0.4405], ["In", 0.2996, 0.7945, 0.4384], ["Ga", 0.4924, 0.0128, 0.4175], ["In", 0.7253, 0.2173, 0.4451], ["Ga", 0.4598, 0.4531, 0.4411], ["In", 0.7889, 0.7956, 0.439], ["P", 0.0992, 0.378, 0.3981], ["P", 0.3691, 0.139, 0.3853], ["P", 0.1195, 0.8702, 0.3965], ["P", 0.3883, 0.6255, 0.3972], ["P", 0.6088, 0.3602, 0.3978], ["P", 0.8869, 0.131, 0.3977], ["P", 0.6189, 0.868, 0.3912], ["P", 0.8796, 0.6366, 0.3937], ["Ga", 0.9964, 0.2537, 0.351], ["In", 0.2421, 0.9934, 0.3479], ["Ga", 0.0035, 0.7498, 0.3499], ["In", 0.2453, 0.5018, 0.3536], ["Ga", 0.5024, 0.2534, 0.3476], ["In", 0.7547, 0.0037, 0.3502], ["Ga", 0.4991, 0.7423, 0.3494], ["In", 0.7434, 0.496, 0.3532], ["P", 0.1144, 0.125, 0.3057], ["P", 0.3856, 0.375, 0.3057], ["P", 0.1144, 0.625, 0.3057], ["P", 0.3856, 0.875, 0.3057], ["P", 0.6144, 0.125, 0.3057], ["P", 0.8856, 0.375, 0.3057], ["P", 0.6144, 0.625, 0.3057], ["P", 0.8856, 0.875, 0.3057], ["Ga", 0.0, 0.0, 0.262], ["In", 0.25, 0.25, 0.262], ["Ga", 0.0, 0.5, 0.262], ["In", 0.25, 0.75, 0.262], ["Ga", 0.5, 0.0, 0.262], ["In", 0.75, 0.25, 0.262], ["Ga", 0.5, 0.5, 0.262], ["In", 0.75, 0.75, 0.262], ["P", 0.1144, 0.375, 0.2184], ["P", 0.3856, 0.125, 0.2184], ["P", 0.1144, 0.875, 0.2184], ["P", 0.3856, 0.625, 0.2184], ["P", 0.6144, 0.375, 0.2184], ["P", 0.8856, 0.125, 0.2184], ["P", 0.6144, 0.875, 0.2184], ["P", 0.8856, 0.625, 0.2184], ["Ga", 0.0, 0.25, 0.1747], ["In", 0.25, 0.0, 0.1747], ["Ga", 0.0, 0.75, 0.1747], ["In", 0.25, 0.5, 0.1747], ["Ga", 0.5, 0.25, 0.1747], ["In", 0.75, 0.0, 0.1747], ["Ga", 0.5, 0.75, 0.1747], ["In", 0.75, 0.5, 0.1747], ["P", 0.1144, 0.125, 0.131], ["P", 0.3856, 0.375, 0.131], ["P", 0.1144, 0.625, 0.131], ["P", 0.3856, 0.875, 0.131], ["P", 0.6144, 0.125, 0.131], ["P", 0.8856, 0.375, 0.131], ["P", 0.6144, 0.625, 0.131], ["P", 0.8856, 0.875, 0.131], ["Ga", 0.0071, 0.9958, 0.087], ["In", 0.2513, 0.25, 0.085], ["Ga", 0.998, 0.4987, 0.0869], ["In", 0.2546, 0.7454, 0.0853], ["Ga", 0.4999, 0.9985, 0.0881], ["In", 0.7532, 0.251, 0.0859], ["Ga", 0.5015, 0.4973, 0.0878], ["In", 0.7486, 0.7517, 0.087], ["P", 0.1079, 0.3726, 0.041], ["P", 0.3968, 0.1242, 0.0418], ["P", 0.1262, 0.8787, 0.0409], ["P", 0.3757, 0.5992, 0.0423], ["P", 0.626, 0.3903, 0.0424], ["P", 0.887, 0.1137, 0.0429], ["P", 0.5969, 0.8645, 0.0434], ["P", 0.889, 0.6291, 0.0441], ["Ga", 0.0145, 0.2249, 0.0006], ["In", 0.2627, 0.0046, 0.9951], ["Ga", 0.0234, 0.7331, 0.0017], ["In", 0.2209, 0.5022, 0.9908], ["Ga", 0.5295, 0.2456, 0.0039], ["In", 0.7357, 0.9949, 0.0053], ["Ga", 0.4929, 0.7141, 0.0003], ["In", 0.7361, 0.5418, 0.9963], ["O", 0.1394, 0.0874, 0.4682], ["O", 0.8955, 0.6473, 0.5898], ["O", 0.2736, 0.1511, 0.7691], ["O", 0.208, 0.338, 0.9436], ["O", 0.6888, 0.7707, 0.8597], ["Ti", 0.0209, 0.5202, 0.5911], ["O", 0.7143, 0.1588, 0.7378], ["O", 0.0516, 0.1474, 0.7332], ["O", 0.1379, 0.6361, 0.5695], ["O", 0.1165, 0.0197, 0.8054], ["O", 0.0321, 0.6108, 0.651], ["O", 0.3495, 0.3549, 0.4613], ["O", 0.3849, 0.8153, 0.6957], ["Y", 0.8814, 0.047, 0.7405], ["O", 0.0975, 0.6939, 0.8934], ["O", 0.0323, 0.8221, 0.5396], ["Ti", 0.764, 0.1454, 0.5605], ["O", 0.5133, 0.0178, 0.9343], ["O", 0.2547, 0.5079, 0.6733], ["O", 0.9035, 0.2471, 0.8596], ["O", 0.7368, 0.4878, 0.5477], ["O", 0.56, 0.8757, 0.5936], ["Y", 0.6751, 0.9409, 0.8224], ["O", 0.9826, 0.2508, 0.9446], ["Ti", 0.4203, 0.0736, 0.7723], ["O", 0.3391, 0.0458, 0.8371], ["O", 0.8043, 0.6688, 0.7586], ["O", 0.1429, 0.656, 0.9781], ["O", 0.6409, 0.4585, 0.6322], ["Y", 0.9949, 0.7375, 0.7501], ["O", 0.411, 0.7666, 0.9524], ["O", 0.4513, 0.3121, 0.9593], ["O", 0.8816, 0.4577, 0.6242], ["O", 0.9792, 0.4528, 0.5437], ["O", 0.3954, 0.9498, 0.4604], ["Ti", 0.9112, 0.7268, 0.6427], ["Ti", 0.2856, 0.6623, 0.6877], ["O", 0.6397, 0.668, 0.5861], ["O", 0.8583, 0.516, 0.8167], ["O", 0.4749, 0.4087, 0.8767], ["O", 0.3809, 0.63, 0.7359], ["O", 0.2868, 0.0533, 0.9319], ["Ti", 0.9072, 0.3054, 0.6382], ["Ti", 0.1137, 0.7026, 0.5154], ["Ti", 0.7435, 0.5505, 0.6034], ["O", 0.9606, 0.9366, 0.8829], ["O", 0.8849, 0.0409, 0.5723], ["Ti", 0.6289, 0.3368, 0.875], ["O", 0.5026, 0.9263, 0.8668], ["O", 0.2693, 0.2449, 0.6521], ["O", 0.3108, 0.2269, 0.8884], ["O", 0.6659, 0.3179, 0.8221], ["O", 0.097, 0.1351, 0.8773], ["O", 0.2357, 0.8993, 0.5789], ["O", 0.7674, 0.2337, 0.5097], ["O", 0.8974, 0.929, 0.4687], ["O", 0.7454, 0.902, 0.7548], ["O", 0.2965, 0.8139, 0.8772], ["O", 0.1002, 0.4719, 0.8244], ["Ti", 0.835, 0.5072, 0.7599], ["Ti", 0.9692, 0.7917, 0.905], ["O", 0.7234, 0.956, 0.9433], ["O", 0.6676, 0.0168, 0.536], ["Ti", 0.416, 0.0793, 0.8937], ["O", 0.0764, 0.6853, 0.8076], ["O", 0.3579, 0.7381, 0.801], ["O", 0.0126, 0.1528, 0.6322], ["O", 0.5387, 0.2647, 0.6749], ["O", 0.6934, 0.4972, 0.8812], ["Ti", 0.461, 0.5438, 0.8447], ["Ti", 0.7345, 0.6149, 0.8473], ["O", 0.3083, 0.5712, 0.8546], ["Ti", 0.9719, 0.367, 0.8294], ["O", 0.8881, 0.6821, 0.8708], ["O", 0.4733, 0.0408, 0.7173], ["O", 0.133, 0.1283, 0.9799], ["O", 0.5009, 0.4673, 0.7048], ["O", 0.9722, 0.5435, 0.7309], ["O", 0.2283, 0.0188, 0.6906], ["O", 0.1845, 0.407, 0.7396], ["O", 0.5045, 0.9006, 0.788], ["O", 0.6922, 0.4505, 0.738], ["Y", 0.8503, 0.8689, 0.5337], ["O", 0.0608, 0.6113, 0.4749], ["Ti", 0.5304, 0.0256, 0.5858], ["Ti", 0.3584, 0.3659, 0.9207], ["Ti", 0.8825, 0.3526, 0.9185], ["O", 0.4538, 0.039, 0.636], ["O", 0.8608, 0.0356, 0.8083], ["Ti", 0.3398, 0.6794, 0.9085], ["O", 0.7767, 0.2832, 0.6683], ["O", 0.2013, 0.1534, 0.5679], ["O", 0.9666, 0.4507, 0.8822], ["Ti", 0.7242, 0.784, 0.7207], ["Y", 0.3568, 0.3321, 0.7022], ["O", 0.3292, 0.5288, 0.936], ["O", 0.8426, 0.4503, 0.9572], ["O", 0.6005, 0.076, 0.4564], ["O", 0.881, 0.7875, 0.6952], ["Ti", 0.5327, 0.5505, 0.7532], ["O", 0.5665, 0.8229, 0.4985], ["Y", 0.5905, 0.818, 0.9193], ["O", 0.4867, 0.6652, 0.8853], ["O", 0.0396, 0.9215, 0.7389], ["O", 0.6276, 0.6725, 0.9709], ["O", 0.308, 0.9325, 0.7625], ["Y", 0.6402, 0.0995, 0.6751], ["O", 0.6453, 0.867, 0.6763], ["O", 0.5789, 0.7118, 0.74], ["Ti", 0.8425, 0.3872, 0.5244], ["O", 0.1594, 0.6629, 0.722], ["O", 0.8374, 0.035, 0.6697], ["Y", 0.6226, 0.6423, 0.5176], ["Ti", 0.1869, 0.1355, 0.8281], ["Ti", 0.5418, 0.9723, 0.4985], ["O", 0.2357, 0.792, 0.4981], ["O", 0.754, 0.6624, 0.6521], ["Ti", 0.1599, 0.2274, 0.6137], ["Ti", 0.3731, 0.9725, 0.6798], ["Ti", 0.6198, 0.2292, 0.7763], ["O", 0.7296, 0.2733, 0.9139], ["O", 0.9351, 0.7933, 0.9582], ["Ti", 0.3743, 0.8768, 0.8351], ["O", 0.9173, 0.3493, 0.7705], ["O", 0.4345, 0.0337, 0.5392], ["Ti", 0.1665, 0.0164, 0.7455], ["Ti", 0.0602, 0.3, 0.7482], ["O", 0.7848, 0.7242, 0.4976], ["O", 0.6533, 0.1269, 0.604], ["O", 0.0885, 0.3783, 0.6107], ["O", 0.0227, 0.8645, 0.6297], ["Ti", 0.6361, 0.3856, 0.6808], ["O", 0.8087, 0.8558, 0.6102], ["O", 0.8461, 0.2711, 0.5826], ["Ti", 0.9315, 0.0066, 0.6272], ["O", 0.5432, 0.1849, 0.8869], ["O", 0.2465, 0.7386, 0.64], ["O", 0.6074, 0.5864, 0.8102], ["Ti", 0.1708, 0.1847, 0.9257], ["O", 0.5663, 0.1013, 0.8032], ["Ti", 0.09, 0.4988, 0.6913], ["Ti", 0.6679, 0.7948, 0.6252], ["Ti", 0.4278, 0.7952, 0.7529], ["O", 0.4739, 0.2446, 0.7556], ["Y", 0.242, 0.009, 0.5241], ["Ti", 0.1514, 0.7906, 0.5999], ["Y", 0.2362, 0.5705, 0.7873], ["Ti", 0.6565, 0.1038, 0.9254], ["O", 0.4241, 0.4837, 0.79], ["O", 0.6519, 0.1558, 0.9812], ["O", 0.092, 0.2607, 0.8052], ["O", 0.0158, 0.3549, 0.6887], ["O", 0.8685, 0.4218, 0.471], ["O", 0.749, 0.0591, 0.8757], ["Ti", 0.9033, 0.076, 0.8593], ["O", 0.5374, 0.5312, 0.4796], ["Ti", 0.0288, 0.6024, 0.8542]]}, "definitions": "The barrier for holes is the channel's valence edge less the insulator's, and that for electrons is the insulator's conduction edge less the channel's. By our own rule, the glass's valence edge passes over one filled level for every 20 anions, which in oxides usually puts it 0.2 to 0.7 eV under the highest, and with nitrogen can put it further. Its conduction edge passes over up to as many empty levels that are spread over fewer than ten atoms.", "run_times": ["r²SCAN and HSE06 on the channel's crystal in our DFT code (8 atoms): 85 s on 16 vCPUs (Intel Xeon).", "melt, quench and vibrations of the glass with PET-MAD, 6 runs (116 atoms): 1,840 to 1,941 s each on 4 vCPUs (AMD EPYC).", "r²SCAN relaxation of the glass in our DFT code, 6 runs (116 atoms): 172 to 366 s each on 16 vCPUs (AMD EPYC).", "levels of the glass in our DFT code, once with HSE06 and twice with dielectric-dependent PBE0, 6 runs (116 atoms): 298 to 775 s each on 16 vCPUs (AMD EPYC, Intel Xeon).", "melt and quench of the insulator on the channel with PET-MAD, 10 runs (245 atoms): 1,156 to 2,192 s each on 16 vCPUs (AMD EPYC).", "r²SCAN relaxation of the stack in our DFT code, 10 runs (245 atoms): 227 to 629 s each on 16 vCPUs (AMD EPYC, Intel Xeon)."]}